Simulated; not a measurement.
{"formula": "YAl4Sn", "space_group": "F-43m", "property": "Mössbauer parameters", "of": {"nucleus": "119Sn"}, "method": {"name": "r²SCAN", "program": "dft", "known_error": "In our tests its isomer shifts missed 27 measured ones by 0.12 mm/s on average, and its splittings were typically a quarter off, and too large for tin(II)."}, "notes": ["The parameters are for atoms at rest. Velocities are for the γ ray of 23.87 keV.", "The isomer shift is against CaSnO₃ or SnO₂, from the density at the nucleus by a straight line that is fitted to the measured shifts of 27 sites. How well it ranks similar crystals hasn't been tested.", "The values leave out spin–orbit coupling."], "structure": {"cell": {"a": 7.81}, "sites": [["Y", "4a", 0, 0, 0], ["Al", "16e", 0.625, 0.625, 0.625], ["Sn", "4c", 0.25, 0.25, 0.25]], "relaxed_in": "r²SCAN", "starting_structure": "a calculated one from the Alexandria database"}, "values": {"sites": {"Sn": {"isomer_shift_mm_per_s": 2.56, "quadrupole_splitting_mm_per_s": 0}}}, "ground_state": {"method": "r²SCAN", "program": "dft", "energy_above_hull_meV_per_atom": 109, "magnetic_order": "none"}, "notes_on_the_results": {"notes": ["By Löwdin's projections, Sn's valence shell holds 1.51 s and 2.25 p electrons. These counts move charge from anions to cations, so they compare only between sites with like neighbours, and to about 0.03 electron. In a few test crystals an s electron was worth about +3.6 mm/s of shift, and a p electron −0.4."]}, "run_times": {"this_property": ["r²SCAN single point with electric field gradients, 2 runs (6 atoms): 9 s (12×12×12 k-mesh) and 12 s (15×15×15 k-mesh) on 4 vCPUs (AMD EPYC).", "r²SCAN single point (6 atoms, 9×9×9 k-mesh): 6 s on 4 vCPUs (AMD EPYC).", "Together these used 1.8 vCPU-minutes."]}}